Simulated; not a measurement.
{"formula": "CoIn(BO3)2", "space_group": "R-3", "property": "orbital make-up of the electronic states", "method": {"name": "r²SCAN+U (U = 2.3 eV on Co), with Löwdin's projections of the states", "program": "our DFT code", "known_error": "In our tests on eleven compounds of Cr to Ni, VASP's U, which acts on other orbitals than our DFT code's, gave the d states 1 to 9 points more of the valence edge, in one made the lowest empty state another band's, and moved the d states' centre up by up to 0.4 eV and the anion's p down by up to 0.6 in the five where those were compared, while another choice of orbitals often changes a share by 10 to 60% of itself."}, "notes": ["Our DFT code projects the states on free atoms' orbitals, made orthogonal by Löwdin's method, and our own script averages over energy, so counts and shares are approximate.", "A shell's centre is the mean energy of the middle 80% of its filled states, over all its element's atoms, and its marks are the means around their 10% and 90% points. Its count includes its share of the bonds, so a formally empty shell has one too.", "What a shell has below the lowest energy that is counted, as in the 2s bands of N, O and F, is left out, so its count can be short.", "Energies are from the valence-band top, and states are counted down to −12 eV, or −17 for In 5s. A shell may have gaps between its marks, so its centre is a mean and needn't be a level. Weight in a distant band can pull a mark far out, and the centre too.", "The U lowers the filled states of the shell that it acts on and raises the empty ones, so these figures depend on its size.", "The shares of the highest filled and the lowest empty state are means over any states that are degenerate with them. Those within 0.3 eV can differ, since a flatter band nearby can outweigh that state.", "The rest of the states lies in shells that aren't named, such as most elements' outer s, or in no orbital, as between the atoms. Most metals' empty p shells aren't projected on, so their neighbours' counts and shares take in part of that weight.", "These states are calculated without spin–orbit coupling, which would split In 5p.", "The remaining notes are on the crystal's structure and ground state.", "In a compound of low-spin Fe, Co or Ni without moments, the gap in r²SCAN+U can be too wide as well as too narrow."], "values": {"filled_shells": {"Co 3d": {"electrons_per_atom": 7.1, "centre_eV": -2.03, "lower_mark_eV": -4.9, "upper_mark_eV": -0.4}, "In 5s": {"electrons_per_atom": 0.5, "centre_eV": -5.74, "lower_mark_eV": -7.2, "upper_mark_eV": -2.7}, "In 5p": {"electrons_per_atom": 0.7, "centre_eV": -4.2, "lower_mark_eV": -6.5, "upper_mark_eV": -1.6}, "B 2p": {"electrons_per_atom": 1.0, "centre_eV": -4.91, "lower_mark_eV": -6.5, "upper_mark_eV": -1.9}, "O 2p": {"electrons_per_atom": 4.9, "centre_eV": -3.33, "lower_mark_eV": -6.5, "upper_mark_eV": -0.6}}, "shares_within_0.3_eV_of_the_valence_band_top_percent": {"O 2p": 67, "Co 3d": 30, "B 2p": 1, "the rest": 1}, "shares_within_0.3_eV_of_the_conduction_band_bottom_percent": {"Co 3d": 67, "O 2p": 22, "B 2p": 3, "In 5s": 1, "the rest": 6}, "shares_of_the_highest_filled_state_percent": {"O 2p": 69, "Co 3d": 29, "B 2p": 1, "the rest": 1}, "shares_of_the_lowest_empty_state_percent": {"Co 3d": 67, "O 2p": 18, "In 5s": 4, "B 2p": 1, "the rest": 9}}, "structure": {"cell": {"a": 4.638, "c": 14.679}, "sites": [["Co", "3a", 0, 0, 0], ["In", "3b", 0, 0, 0.5], ["B", "6c", 0, 0, 0.2599], ["O", "18f", 0.0247, 0.3846, 0.4101]], "relaxed_in": "r²SCAN+U (U = 2.3 eV on Co)", "starting_structure": "a calculated one from the Alexandria database"}, "ground_state": {"method": "r²SCAN+U", "program": "our DFT code", "energy_above_hull_meV_per_atom": 29, "magnetic_order": "none"}, "notes_on_the_results": {"notes": ["The remaining notes are on the crystal's structure and ground state.", "The crystal's relaxation began in space group P-1 with 10 atoms in the primitive cell, and ended within 0.03 Å of the higher symmetry of space group R-3."]}, "run_times": {"this_property": ["Our DFT code, r²SCAN+U single point with density of states (10 atoms, 245 k-points, 2,688-point k-mesh for the density of states): 29 s on 16 vCPUs (AMD EPYC)."]}}